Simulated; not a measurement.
{"formula": "AgIn5S8", "space_group": "C2", "property": "refractive index and optical absorption", "method": {"name": "r²SCAN+rVV10 by independent particles, moved to HSE06's gap, without excitons, local fields, phonons or spin–orbit coupling", "program": "dft", "known_error": "In our tests on 54 crystals with direct gaps over 1.2 eV, it missed the refractive index measured below the gap by 3% on average, while Abbe numbers were about a quarter too high, and absorption near the edge was often only half the measured."}, "notes": ["The onsets share the error of HSE06's gap. In our tests on 80 compounds of Cu or Ag, HSE06 missed the measured gap by 0.35 eV on average, and was usually too narrow.", "The remaining notes are on the crystal's structure and ground state.", "r²SCAN+rVV10 puts Cu's and Ag's filled d levels too high, so such a compound's gap is typically 0.6 to 1.1 eV too narrow, and can close."], "caution": "Some of these results are doubtful; see the notes after them.", "structure": {"cell": {"a": 7.953, "b": 11.136, "c": 7.97, "beta": 90.45}, "sites": [["Ag", "2a", 0, 0, 0], ["In", "2a", 0, 0.4814, 0], ["In", "2b", 0, 0.0067, 0.5], ["In", "2b", 0, 0.4903, 0.5], ["In", "4c", 0.2383, 0.2426, 0.2394], ["S", "4c", 0.0086, 0.6235, 0.2487], ["S", "4c", 0.0263, 0.134, 0.7463], ["S", "4c", 0.244, 0.8627, 0.4899], ["S", "4c", 0.2481, 0.858, 0.0194]], "relaxed_in": "r²SCAN+rVV10", "starting_structure": "a guess, made by putting other elements into another crystal's structure, and relaxing or resizing it with learned potentials"}, "values": {"refractive_index_at_long_wavelengths": 2.41, "electronic_permittivity": 5.83, "refractive_index_at_589_nm": 2.58, "refractive_index_at_589_nm_by_polarisation": {"at 19° from c": 2.55, "at 18° from a": 2.59, "along b": 2.6}, "birefringence_at_long_wavelengths": 0.017, "birefringence_at_589_nm": 0.049, "abbe_number": null, "onset_of_direct_absorption_at_1_per_μm_eV": 1.77, "onset_above_band_gap_eV": 0.18, "onset_of_direct_absorption_at_10_per_μm_eV": 3.21, "direct_absorption_at_589_nm_per_μm": 2.4, "efficiency_of_an_ideal_solar_cell_0.5_μm_thick_by_direct_absorption_percent": 24.2}, "ground_state": {"method": "r²SCAN+rVV10", "program": "dft", "energy_above_hull_meV_per_atom": 64, "magnetic_order": "none"}, "notes_on_the_results": {"notes": ["Every transition is moved up by 0.64 eV, which makes the least direct gap 1.60 eV, as in HSE06. That is also its band gap.", "The transition across r²SCAN+rVV10's least direct gap, at Γ, is weak: its Kane energy 2|p|²/m is 0.67 eV, as a mean over polarisations. The first transition at that point whose mean Kane energy is 1 eV or more lies 1.24 eV higher.", "Some polarisation reaches 1 per μm at 1.64 eV, and at 1.87 eV all of them do, a spread of 0.23 eV. The first polarisation lies at 41° from c and the last along b, 90° apart.", "Up to 9 eV, the mean ε₂, smoothed by 0.1 eV, has a peak of 8.7 at 6.8 eV.", "Light of 589 nm lies above the direct gap, so the index there is the real part of a complex one, which we haven't tested and which can change fast with the wavelength. The mean index rises by 0.0378 from 656 to 486 nm, for an Abbe number of 41.9, which doesn't count, since the crystal absorbs at or near those wavelengths.", "Sunlight (AM1.5G) offers 25.6 mA/cm² above the band gap of 1.60 eV, of which a film 500 nm thick on a mirror, with no reflection at its front, absorbs 20.4. With only the radiative loss of a perfect absorber with that gap, a film's efficiency would be 24.2%.", "The remaining notes are on the crystal's structure and ground state.", "The crystal lies 64 meV per atom above another structure of this formula, one from the Materials Project in space group F-43m."]}, "run_times": {"this_property": ["HSE06 single point with band energies (14 atoms, 48 k-points, bands at 4 k-points): 43 s on 16 vCPUs (AMD EPYC).", "r²SCAN+rVV10 single point with independent-particle optics (14 atoms, 5×5×5 k-mesh, 131 bands, k·p interpolation between the k-points): 37 s on 16 vCPUs (AMD EPYC).", "r²SCAN+rVV10 single point with independent-particle optics (14 atoms, 5×5×5 k-mesh, 1 k-point for the optics, 22 empty bands): 27 s on 16 vCPUs (AMD EPYC).", "Together these used 29 vCPU-minutes."]}}